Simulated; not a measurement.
{"formula": "CsCu2I3", "space_group": "Cmcm", "property": "relaxed structure and ground state", "method": {"name": "HSEsol", "program": "dft", "in_general": "The crystal is relaxed with density functional theory in a plane-wave PAW code, using HSEsol, a hybrid of PBEsol with a quarter of exact exchange at short range, with spin. DFT starts from a learned potential's guess (PET-MAD or PET-OMat) where that lies near the starting structure, and from the starting structure too where the guess goes far. A few collinear magnetic orders are tried wherever a moment survives, and the relaxation keeps the starting symmetry unless such an order lowers it. All this is at 0 K, for perfectly ordered crystals, without zero-point energy, spin–orbit coupling, a Hubbard U or long-range dispersion forces. Here r²SCAN relaxes each crystal first and searches its magnetic orders. HSEsol then relaxes it again on a coarser k-mesh, and its energy is corrected to the usual mesh by the change that r²SCAN shows between the two. In HSE06, where we tested it, that leaves an error of about 2 meV per atom in an insulator, and up to 20 in a metal. Where both functionals give a crystal no moments and a gap of over 0.15 eV, and r²SCAN shows that the coarser mesh displaces its structure, that is corrected in the same way.", "caveats": ["Spin–orbit coupling, which is left out, may narrow this gap. In our tests on 207 iodides, pooled over methods from PBE and r²SCAN to hybrids and G₀W₀, it took 0.2 eV off the gap in the median, and up to 0.5.", "HSEsol keeps HSE06's screening length, which HSE06's authors chose partly by its agreement with 13 solids' measured band gaps, and this crystal may have been among them."]}, "structure": {"cell": {"a": 10.183, "b": 13.161, "c": 6.14}, "sites": [["Cs", "4c", 0, 0.1664, 0.25], ["Cu", "8e", 0.3637, 0, 0], ["I", "4c", 0, 0.6242, 0.25], ["I", "8g", 0.2215, 0.8834, 0.25]], "relaxed_in": "HSEsol", "starting_structure": "a measured one from the Crystallography Open Database", "before_relaxation": {"space_group": "Cmcm", "cell": {"a": 10.548, "b": 13.172, "c": 6.097}, "sites": [["Cs", "4c", 0, 0.1722, 0.25], ["Cu", "8e", 0.351, 0, 0], ["I", "4c", 0, 0.6204, 0.25], ["I", "8g", 0.217, 0.881, 0.25]]}}, "values": {"volume_Å3_per_atom": 34.29, "density_g_per_cm3": 5.17, "formation_energy_eV_per_atom": -0.814, "band_gap_eV": 3.18, "least_direct_gap_eV": 3.18, "magnetic_order": "none"}, "measured": ["Measured at an unlisted temperature: a = 10.548 Å, b = 13.172 Å and c = 6.097 Å (Jiang et al., RSC Advances, 2023; COD 7246302). The relaxed volume is 2.9% smaller. In the measured cell, the relaxed fractional coordinates put every atom within 0.14 Å of its measured place."], "notes_on_the_results": {"notes": ["Relaxed CsCu₂I₃: space group Cmcm, 12 atoms in the primitive cell, 34.29 Å³ per atom, 5.17 g/cm³", "Neighbours: Cs has 10 I at 3.87 to 4.35 Å [2 more I at 5.12 Å]. Cu has 4 I (2 at 2.61 and 2 at 2.64 Å) and 3 Cu (1 at 2.78 and 2 at 3.07 Å) [CuI₄ tetrahedron, angles 106 to 116°]. I1 has 4 Cu at 2.64 Å and 2 Cs at 4.13 Å. I2 has 2 Cu at 2.61 Å (72° apart) and 4 Cs (2 at 3.87, 1 at 4.03 and 1 at 4.35 Å).", "DFT ends in this structure both from the starting structure and from a learned potential's guess. Those two relaxations were in r²SCAN, from whose result HSEsol went on.", "Formation energy: −0.814 eV per atom, from bcc Cs (space group Im-3m), fcc Cu (space group Fm-3m) and solid I₂ (space group Cmce).", "Magnetism: no moments.", "r²SCAN had relaxed the crystal to 35.73 Å³ per atom.", "Band gap (HSEsol): 3.18 eV, direct, at Γ. Spin–orbit coupling, which is left out, may narrow this gap. In our tests on 207 iodides, pooled over methods from PBE and r²SCAN to hybrids and G₀W₀, it took 0.2 eV off the gap in the median, and up to 0.5. On this structure r²SCAN's gap is 2.47 eV, and direct."]}, "run_times": {"this_calculation": ["r²SCAN single point, 4 runs (12 atoms): from 6 s (3×3×3 k-mesh) to 23 s (24 k-points, spin-polarised) on 4 vCPUs, summing to 64 s.", "r²SCAN relaxation, 2 runs (12 atoms): 19 s (24 k-points, 7 steps) and 23 s (16 k-points, 8 steps) on 4 vCPUs (AMD EPYC).", "r²SCAN relaxation (12 atoms, 90 k-points, 2 steps): 9 s on 16 vCPUs (AMD EPYC).", "HSEsol relaxation (12 atoms, 3×3×3 k-mesh, 8 steps): 12 min on 16 vCPUs (Intel Xeon).", "r²SCAN single point with band energies (12 atoms, 24 k-points, bands at 48 k-points): 13 s on 16 vCPUs (Intel Xeon).", "r²SCAN single point with band energies (12 atoms, 24 k-points, bands at 4 k-points): 7 s on 4 vCPUs (AMD EPYC).", "HSEsol single point (12 atoms, 36 k-points): 73 s on 16 vCPUs (AMD EPYC).", "Together these used 3.8 vCPU-hours."]}}